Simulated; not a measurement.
{"formula": "Y2CoAuAl4", "space_group": "Amm2", "property": "orbital make-up of the electronic states", "method": {"name": "r²SCAN, with Löwdin's projections of the states", "program": "our DFT code", "known_error": "In our tests on 61 crystals, our DFT code and VASP agreed within 0.05 eV on a centre and 1 point on a share nine times in ten, but another choice of orbitals often changes a share by 10 to 60% of itself, and typically moves a centre by 0.1 eV, or by 0.3 for an early metal's d and 0.7 for a metal's p."}, "notes": ["Our DFT code projects the states on free atoms' orbitals, made orthogonal by Löwdin's method, and our own script averages over energy, so counts and shares are approximate.", "A shell's centre is the mean energy of the middle 80% of its filled states, over all its element's atoms, and its marks are the means around their 10% and 90% points. Its count includes its share of the bonds, so a formally empty shell has one too.", "Energies are from the Fermi level, and states are counted down to −12 eV, or −17 for Y 4d and Al 3p. A shell may have gaps between its marks, so its centre is a mean and needn't be a level. Weight in a distant band can pull a mark far out, and the centre too.", "Densities of states are of both spins, and are converged to about 5%, except beside narrow peaks and in dips. Those at the Fermi level are averaged over about 0.1 eV, so beside a steep edge they take in its tail.", "The rest of the states lies in shells that aren't named, such as most elements' outer s, or in no orbital, as between the atoms. Most metals' empty p shells aren't projected on, so their neighbours' counts and shares take in part of that weight.", "The d shell of Y is wide enough to take in part of the neighbours' states, so its weight in the filled states and at the Fermi level can be too high.", "These states are calculated without spin–orbit coupling, which would split Au 5d.", "The remaining notes are on the crystal's structure and ground state.", "r²SCAN puts the magnetic metals Cr, Fe and Co too low in energy beside many of their compounds, so one that has been made can seem unstable, most of all where that element is among its competing phases."], "values": {"filled_shells": {"Y 4d": {"electrons_per_atom": 2.1, "centre_eV": -2.2, "lower_mark_eV": -6.2, "upper_mark_eV": -0.3}, "Co 3d": {"electrons_per_atom": 8.0, "centre_eV": -1.38, "lower_mark_eV": -2.5, "upper_mark_eV": -0.5}, "Au 5d": {"electrons_per_atom": 9.5, "centre_eV": -6.09, "lower_mark_eV": -6.9, "upper_mark_eV": -4.6}, "Al 3p": {"electrons_per_atom": 2.3, "centre_eV": -2.91, "lower_mark_eV": -6.9, "upper_mark_eV": -0.6}}, "states_at_the_fermi_level_per_eV_per_atom": 0.4, "mean_states_per_eV_per_atom_in_ranges_from_the_fermi_level": {"−1.5 to 0 eV": 0.83, "−0.3 to 0 eV": 0.53, "0 to 0.3 eV": 0.31, "0 to 1.5 eV": 0.45}, "shares_at_the_fermi_level_percent": {"Y 4d": 35, "Al 3p": 29, "Co 3d": 24, "Au 5d": 2, "the rest": 10}, "states_at_the_fermi_level_per_eV_per_atom_of_its_element": {"Y 4d": 0.55, "Co 3d": 0.76, "Au 5d": 0.054, "Al 3p": 0.23}}, "structure": {"cell": {"a": 6.981, "b": 4.146, "c": 10.359}, "sites": [["Y", "2a", 0, 0, 0], ["Y", "2b", 0.5, 0, 0.1265], ["Co", "2a", 0, 0, 0.2717], ["Au", "2b", 0.5, 0, 0.8455], ["Al", "4c", 0.1833, 0, 0.7144], ["Al", "4c", 0.2889, 0, 0.4037]], "relaxed_in": "r²SCAN", "starting_structure": "a calculated one from the Open Quantum Materials Database"}, "ground_state": {"method": "r²SCAN", "program": "our DFT code", "energy_above_hull_meV_per_atom": 74, "magnetic_order": "none"}, "notes_on_the_results": {"notes": ["Within 1.5 eV of the Fermi level the density of states, per eV and atom and averaged over about 0.1 eV, is highest (1.08) at −1.15 eV. It stays above half of that from −2.08 to −0.18 eV, which reaches beyond those 1.5 eV. Within 1.5 eV of the Fermi level it is lowest (0.22) at +0.60 eV."]}, "run_times": {"this_property": ["Our DFT code, r²SCAN single point with density of states (8 atoms, 405 k-points, 2,890-point k-mesh for the density of states): 36 s on 16 vCPUs (AMD EPYC)."]}}